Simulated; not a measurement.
{"material": "amorphous SiO₂/largely crystalline HfO₂ with an oxide layer of 50% Ge and 50% Lu", "family": "dipole layers between amorphous silica and largely crystalline hafnia", "design": {"dopant": "Ge", "codopant": "Lu", "share": 50}, "added_cations_1e14_per_cm2": {"Ge": 3.63, "Lu": 3.63}, "method": "Learned potentials made this structure. NEP89 quenched the two films, and PET-MAD relaxed them, and then, with every mass set to 25 u, melted the middle of the stack at 5000 K, held it at 3200 K for 4.5 ps, cooled it to 1400 K in 9 ps and then to 100 K, and relaxed it. r²SCAN at 500 eV (PAW, Γ point, dipole correction) then relaxed it for up to 12 steps, towards 0.12 eV/Å. Atoms tagged 0 stayed where the potentials put them, and those tagged 2 moved as one body. The undoped stacks' and crystalline oxides' values were calculated beforehand in the DFT code, with the same PAW files. A threshold shift is the vacuum step of a blank, which is the same stack with a layer of HfO₂, less this stack's.", "check_against_measurements": "This method missed its check: for six elements, differences between mean shifts were 0.32 V off, where 0.25 was allowed and predicting no change gives 0.44. That supports a large change's direction, and not its size. The other quantities are unchecked. No measured shift was compared for Ge. No measured shift was compared for Lu.", "limits": "There is no silicon channel, gate metal or fixed charge, and the layer was put at the interface by hand. The potentials have no explicit long-range electrostatics. PET-MAD's energies favour large dipoles more than r²SCAN's do, so it probably exaggerates differences between layers. The slab's free faces can set its gap. The melt's height is fixed by an assumed volume for each oxide, which the added thickness mostly repeats.", "note": "This is one small glass. Its step scatters from glass to glass by 0.6 to 1.2 V, depending on the layer, so only the mean of many is a prediction. A state's shares are as the DFT code divides it among the atoms, and another division would give other shares.", "zero_of_the_shifts": "The blank only adds HfO₂ to HfO₂, which should shift nothing, yet its vacuum step lies 0.26 ± 0.05 V from that of the stack with no layer, for an unknown cause. So the zero of these shifts is unsure by about that much, and those from the blank were mostly more negative than the measured ones. This layer's mean shift is negative from the blank and positive from the stack with no layer, so the calculation doesn't show which way it moves a threshold.", "threshold_shift_of_all_cells_V": {"mean": -0.124, "standard_error": 0.075, "cells": 124, "mean_from_the_stack_with_no_layer": 0.142}, "r2SCAN": {"vacuum_step_hafnia_less_silica_eV": -2.528, "slab_gap_eV": 3.666, "highest_filled_state_shares": {"Si": 0.02, "O": 0.95, "Hf": 0.01, "Ge": 0.01, "Lu": 0.01}, "lowest_empty_state_shares": {"Si": 0.0, "O": 0.4, "Hf": 0.59, "Ge": 0.01, "Lu": 0.0}, "threshold_shift_V": 0.436, "largest_force_left_eV_per_angstrom": 1.073, "dopants": {"Ge": {"effective_coordination_number": 4.58, "oxygen_bond_angstrom": 1.81, "share_of_its_oxygens_on_Si": 0.37, "share_of_its_oxygens_on_Hf": 0.58}, "Lu": {"effective_coordination_number": 5.62, "oxygen_bond_angstrom": 2.259, "share_of_its_oxygens_on_Si": 0.59, "share_of_its_oxygens_on_Hf": 0.68}}, "Si_O_Si_bridges": 40, "oxygens_on_one_Si": 18, "O_O_bonds": 0}, "structure_from_the_learned_potentials": {"cell_angstrom": [10.5, 10.5, 29.0], "elements": "Si O Si Si Si O O O O Si O O Si O O O O O Si O O Si O O Si Si O Si O Si O O O O Si O O Si O Si O O O Si Si O Si Si Si O Si O O O Si O O O O O O O O Si O O O O O Si O O O Hf Hf Hf Hf Hf Hf O Hf O Hf O O O O O Hf Hf O O O O Hf O O O Hf O O O O O Hf O O O O Hf Hf Hf Hf O O O O O O O O Hf O Hf O O O Hf O O O O Hf O O O O Hf O Hf O O Hf O O O Ge O Lu Lu Lu O O O O O O Ge O Ge O O O Ge Lu O", "tags": "1111011000111011111000110010011000100100011110010011110001100100001101111212212111112121222112222111121212112122121122111121122111221122222212221111111111111111111111", "positions_angstrom": [[9.33, 8.634, 11.653], [8.303, 1.278, 12.484], [4.516, 0.411, 12.516], [2.612, 7.814, 9.359], [8.864, 7.868, 6.321], [0.093, 2.21, 11.738], [1.997, 7.247, 10.761], [5.533, 2.681, 6.658], [7.373, 4.471, 6.018], [2.384, 2.802, 8.874], [3.848, 0.141, 15.53], [9.18, 3.733, 10.276], [5.944, 6.409, 11.098], [10.433, 10.126, 8.549], [3.271, 9.326, 9.401], [8.915, 1.118, 9.864], [8.926, 8.437, 10.1], [3.151, 1.589, 9.627], [7.934, 7.443, 9.342], [9.747, 3.645, 5.369], [7.304, 3.575, 8.462], [9.928, 2.061, 5.749], [1.164, 2.931, 16.825], [10.111, 10.061, 11.7], [4.35, 5.27, 8.778], [6.373, 3.944, 7.169], [6.532, 1.199, 17.88], [0.784, 9.171, 7.537], [3.167, 4.187, 8.659], [1.08, 6.481, 11.888], [7.933, 8.764, 12.451], [6.188, 0.344, 5.639], [8.029, 0.079, 7.485], [1.421, 7.861, 8.222], [0.169, 3.57, 10.852], [2.064, 2.247, 7.41], [4.922, 0.519, 7.992], [6.62, 7.483, 16.107], [10.311, 8.581, 6.4], [8.949, 4.845, 6.151], [3.718, 6.763, 8.858], [1.484, 0.521, 15.128], [5.658, 10.048, 13.38], [8.553, 4.47, 9.014], [4.073, 0.255, 9.43], [1.906, 10.106, 6.854], [2.13, 1.106, 6.277], [9.488, 1.037, 11.41], [5.07, 1.144, 6.492], [5.334, 5.141, 7.51], [5.037, 2.998, 14.257], [3.095, 10.278, 13.03], [5.118, 7.555, 12.03], [5.138, 5.244, 10.245], [7.746, 10.481, 5.879], [3.649, 1.097, 5.694], [9.071, 6.394, 5.646], [6.973, 5.821, 12.19], [7.662, 3.882, 16.229], [9.815, 1.931, 7.378], [0.899, 1.515, 5.278], [6.853, 2.992, 13.878], [9.45, 4.824, 7.708], [9.256, 0.728, 8.317], [8.181, 7.773, 7.806], [7.981, 8.925, 5.439], [6.445, 7.518, 9.95], [8.23, 5.897, 9.628], [8.751, 1.072, 5.162], [2.663, 9.951, 14.588], [4.662, 1.927, 13.06], [1.034, 3.177, 9.575], [1.83, 6.204, 19.83], [7.002, 9.142, 23.409], [2.761, 1.906, 16.065], [8.752, 6.558, 22.31], [5.25, 1.306, 22.308], [3.702, 4.913, 19.339], [5.25, 6.555, 22.311], [0.179, 8.224, 16.937], [6.214, 3.229, 17.564], [5.332, 9.255, 19.477], [6.989, 5.298, 19.8], [5.359, 2.249, 15.769], [1.749, 10.437, 23.778], [4.216, 4.094, 17.442], [0.005, 5.149, 21.831], [10.212, 3.095, 18.951], [0.001, 9.145, 23.41], [1.75, 6.556, 22.314], [10.497, 10.398, 21.826], [1.604, 0.979, 20.145], [6.95, 6.956, 18.586], [3.499, 10.394, 21.824], [0.001, 3.892, 23.412], [7.002, 2.419, 22.02], [1.748, 2.743, 23.835], [9.581, 2.481, 14.971], [9.06, 7.507, 18.258], [5.436, 3.935, 19.555], [8.889, 6.182, 20.156], [8.752, 7.994, 23.837], [10.157, 5.696, 17.948], [5.25, 10.435, 23.78], [6.948, 0.194, 19.63], [0.002, 7.675, 22.02], [5.207, 1.139, 20.218], [8.7, 1.027, 20.229], [8.749, 10.435, 23.784], [1.757, 7.496, 18.128], [8.752, 1.307, 22.309], [3.501, 9.142, 23.408], [10.234, 10.241, 19.66], [1.75, 7.996, 23.838], [8.167, 7.755, 16.451], [7.76, 3.958, 18.669], [7.003, 10.392, 21.824], [3.5, 7.668, 22.022], [3.913, 6.704, 18.072], [0.261, 0.634, 17.974], [2.772, 9.095, 18.668], [3.507, 0.136, 19.616], [0.0, 2.426, 22.017], [9.664, 3.993, 16.385], [5.147, 6.444, 20.186], [7.002, 7.669, 22.021], [8.748, 5.184, 23.781], [0.681, 7.157, 14.966], [8.388, 9.382, 18.896], [5.993, 6.003, 16.183], [5.251, 2.743, 23.834], [3.497, 5.142, 21.828], [0.177, 4.86, 19.694], [2.05, 3.697, 19.448], [6.998, 5.143, 21.826], [3.5, 2.42, 22.02], [5.249, 5.184, 23.784], [3.499, 3.891, 23.411], [8.752, 2.743, 23.837], [1.748, 1.308, 22.306], [10.186, 8.734, 14.401], [5.251, 7.994, 23.834], [7.001, 3.89, 23.409], [1.75, 5.186, 23.791], [10.188, 7.321, 12.025], [5.685, 8.576, 16.92], [8.172, 1.838, 14.139], [7.928, 0.412, 15.198], [3.842, 5.398, 15.819], [7.161, 5.191, 14.222], [5.948, 0.145, 15.998], [2.387, 8.456, 14.989], [3.338, 3.293, 14.833], [4.816, 0.234, 10.916], [0.74, 4.934, 11.465], [6.513, 7.657, 14.475], [1.673, 6.399, 13.372], [5.292, 7.691, 18.677], [1.964, 6.284, 16.446], [1.241, 2.201, 18.565], [5.129, 4.637, 14.147], [0.176, 8.304, 19.384], [9.77, 5.476, 15.14], [6.314, 8.463, 12.933], [10.045, 10.147, 15.826], [2.993, 1.463, 18.094]]}, "structure_after_r2SCAN": {"cell_angstrom": [10.5, 10.5, 29.0], "elements": "Si O Si Si Si O O O O Si O O Si O O O O O Si O O Si O O Si Si O Si O Si O O O O Si O O Si O Si O O O Si Si O Si Si Si O Si O O O Si O O O O O O O O Si O O O O O Si O O O Hf Hf Hf Hf Hf Hf O Hf O Hf O O O O O Hf Hf O O O O Hf O O O Hf O O O O O Hf O O O O Hf Hf Hf Hf O O O O O O O O Hf O Hf O O O Hf O O O O Hf O O O O Hf O Hf O O Hf O O O Ge O Lu Lu Lu O O O O O O Ge O Ge O O O Ge Lu O", "tags": "1111011000111011111000110010011000100100011110010011110001100100001101111212212111112121222112222111121212112122121122111121122111221122222212221111111111111111111111", "positions_angstrom": [[9.125, 8.722, 12.027], [8.058, 1.421, 12.241], [4.232, 0.544, 12.258], [2.604, 7.814, 9.335], [8.864, 7.868, 6.321], [-0.0, 2.223, 11.718], [1.923, 7.246, 10.715], [5.533, 2.681, 6.658], [7.373, 4.471, 6.018], [2.384, 2.802, 8.874], [3.28, 0.479, 15.164], [9.168, 3.8, 10.269], [5.799, 6.607, 10.843], [10.433, 10.126, 8.549], [3.218, 9.327, 9.358], [8.865, 1.191, 9.799], [8.907, 8.335, 10.371], [3.116, 1.561, 9.619], [7.978, 7.502, 9.378], [9.747, 3.645, 5.369], [7.304, 3.575, 8.462], [9.928, 2.061, 5.749], [0.649, 3.288, 16.204], [9.92, 10.148, 11.723], [4.35, 5.27, 8.778], [6.373, 3.944, 7.169], [5.812, 1.639, 17.358], [0.784, 9.171, 7.537], [3.167, 4.187, 8.659], [1.057, 6.478, 11.839], [7.436, 8.939, 12.235], [6.188, 0.344, 5.639], [8.029, 0.079, 7.485], [1.421, 7.861, 8.222], [0.139, 3.575, 10.845], [2.064, 2.247, 7.41], [4.922, 0.519, 7.992], [5.833, 7.505, 15.752], [10.311, 8.581, 6.4], [8.949, 4.845, 6.151], [3.718, 6.763, 8.858], [0.997, 1.007, 14.572], [5.209, 10.16, 13.312], [8.52, 4.512, 9.001], [4.036, 0.236, 9.354], [1.906, 10.106, 6.854], [2.13, 1.106, 6.277], [9.357, 1.104, 11.344], [5.07, 1.144, 6.492], [5.334, 5.141, 7.51], [4.613, 3.298, 13.682], [2.732, 10.521, 12.639], [4.791, 7.708, 11.61], [5.137, 5.245, 10.209], [7.746, 10.481, 5.879], [3.649, 1.097, 5.694], [9.071, 6.394, 5.646], [6.833, 6.193, 11.994], [7.207, 4.154, 15.796], [9.815, 1.931, 7.378], [0.899, 1.515, 5.278], [6.443, 3.264, 13.421], [9.45, 4.824, 7.708], [9.256, 0.728, 8.317], [8.181, 7.773, 7.806], [7.981, 8.925, 5.439], [6.382, 7.622, 9.691], [8.149, 5.921, 9.603], [8.751, 1.072, 5.162], [2.115, 10.357, 14.153], [4.361, 2.108, 12.586], [1.048, 3.198, 9.6], [0.983, 6.517, 19.264], [6.156, 9.469, 22.82], [2.39, 2.396, 15.548], [7.906, 6.885, 21.721], [4.403, 1.634, 21.719], [2.839, 5.238, 18.556], [4.403, 6.883, 21.722], [-0.578, 8.558, 16.294], [5.58, 3.699, 16.947], [4.526, 9.66, 18.854], [6.154, 5.689, 19.239], [4.781, 2.587, 15.226], [0.902, 10.764, 23.19], [3.258, 4.28, 16.696], [-0.842, 5.477, 21.242], [9.479, 3.489, 18.086], [-0.845, 9.472, 22.821], [0.903, 6.884, 21.726], [9.651, 10.726, 21.237], [0.76, 1.339, 19.552], [6.146, 7.405, 18.097], [2.652, 10.721, 21.235], [-0.846, 4.22, 22.823], [6.155, 2.746, 21.431], [0.902, 3.07, 23.246], [9.11, 2.661, 14.635], [8.249, 7.863, 17.732], [4.601, 4.373, 18.792], [8.069, 6.565, 19.577], [7.905, 8.321, 23.248], [9.425, 6.102, 17.421], [4.403, 10.762, 23.191], [6.158, 0.592, 19.044], [-0.845, 8.002, 21.431], [4.397, 1.503, 19.651], [7.907, 1.4, 19.646], [7.902, 10.763, 23.195], [0.938, 7.834, 17.568], [7.905, 1.634, 21.72], [2.654, 9.47, 22.819], [9.438, 10.627, 19.042], [0.904, 8.324, 23.249], [7.42, 7.686, 15.901], [7.0, 4.291, 18.27], [6.156, 10.72, 21.235], [2.653, 7.996, 21.433], [3.083, 7.074, 17.491], [-0.459, 0.976, 17.336], [1.969, 9.407, 18.163], [2.715, 0.459, 19.066], [-0.846, 2.754, 21.428], [9.216, 4.26, 15.926], [4.292, 6.809, 19.607], [6.155, 7.996, 21.432], [7.901, 5.512, 23.192], [0.034, 7.416, 14.456], [7.584, 9.794, 18.222], [5.239, 5.998, 16.015], [4.404, 3.07, 23.245], [2.65, 5.469, 21.239], [-0.646, 5.195, 19.103], [1.222, 4.024, 18.842], [6.152, 5.47, 21.237], [2.653, 2.747, 21.432], [4.402, 5.511, 23.195], [2.653, 4.218, 22.822], [7.906, 3.071, 23.248], [0.901, 1.636, 21.717], [9.36, 8.992, 13.79], [4.404, 8.321, 23.246], [6.154, 4.218, 22.82], [0.904, 5.513, 23.202], [10.179, 7.314, 12.211], [4.941, 8.765, 16.347], [7.691, 2.094, 13.788], [7.42, 0.702, 14.885], [3.068, 5.67, 14.959], [6.843, 5.452, 13.902], [5.395, 0.394, 15.553], [1.554, 8.923, 14.524], [2.846, 3.584, 14.061], [4.815, 0.188, 10.8], [0.732, 4.914, 11.522], [5.645, 7.515, 14.104], [1.688, 6.477, 13.336], [4.435, 8.055, 18.147], [1.193, 6.551, 15.973], [0.545, 2.513, 17.906], [4.746, 4.928, 13.622], [-0.645, 8.696, 18.793], [9.222, 5.73, 14.582], [5.858, 8.592, 12.694], [9.617, 10.578, 15.274], [2.273, 1.777, 17.584]]}, "run_times": ["melt and quench of 2 cells with the learned potential PET-MAD, 64 runs (166 atoms): 2,081 to 5,269 s each on 4 vCPUs (AMD EPYC, Intel Xeon).", "r²SCAN relaxation, 128 runs (166 atoms): 111 to 739 s each on 16 vCPUs (AMD EPYC, Intel Xeon).", "HSE06 single point, 4 runs (166 atoms): 415 to 2,049 s each on 16 vCPUs (AMD EPYC, Intel Xeon)."]}